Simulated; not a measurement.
{"formula": "PtZn2", "space_group": "Immm", "property": "orbital make-up of the electronic states", "method": {"name": "r²SCAN, with Löwdin's projections of the states", "program": "our DFT code", "known_error": "In our tests on 61 crystals, our DFT code and VASP agreed within 0.05 eV on a centre and 1 point on a share nine times in ten, but another choice of orbitals often changes a share by 10 to 60% of itself, and typically moves a centre by 0.1 eV, or by 0.3 for an early metal's d and 0.7 for a metal's p."}, "notes": ["Our DFT code projects the states on free atoms' orbitals, made orthogonal by Löwdin's method, and our own script averages over energy, so counts and shares are approximate.", "A shell's centre is the mean energy of the middle 80% of its filled states, over all its element's atoms, and its marks are the means around their 10% and 90% points. Its count includes its share of the bonds, so a formally empty shell has one too.", "In our tests against measurement (in arXiv:1505.05245 and arXiv:2007.11150), r²SCAN put the d states of Zn and Cd 1.6 to 3.2 eV too high.", "Energies are from the Fermi level, and states are counted down to −12 eV, or −17 for Zn 3d. A shell may have gaps between its marks, so its centre is a mean and needn't be a level. Weight in a distant band can pull a mark far out, and the centre too.", "Densities of states are of both spins, and are converged to about 5%, except beside narrow peaks and in dips. Those at the Fermi level are averaged over about 0.1 eV, so beside a steep edge they take in its tail.", "These states are calculated without spin–orbit coupling, which would split Pt 5d."], "caution": "Some of these results are doubtful; see the notes after them.", "values": {"filled_shells": {"Pt 5d": {"electrons_per_atom": 9.3, "centre_eV": -3.69, "lower_mark_eV": -6.4, "upper_mark_eV": -2.0}, "Zn 3d": {"electrons_per_atom": 10.0, "centre_eV": -7.77, "lower_mark_eV": -8.4, "upper_mark_eV": -7.0}}, "states_at_the_fermi_level_per_eV_per_atom": 0.26, "mean_states_per_eV_per_atom_in_ranges_from_the_fermi_level": {"−1.5 to 0 eV": 0.27, "−0.3 to 0 eV": 0.26, "0 to 0.3 eV": 0.26, "0 to 1.5 eV": 0.29}, "shares_at_the_fermi_level_percent": {"Pt 5d": 20, "Zn 3d": 2, "the rest": 78}, "states_at_the_fermi_level_per_eV_per_atom_of_its_element": {"Pt 5d": 0.15, "Zn 3d": 0.007}}, "structure": {"cell": {"a": 2.803, "b": 3.719, "c": 8.11}, "sites": [["Pt", "2a", 0, 0, 0], ["Zn", "4i", 0, 0, 0.3353]], "relaxed_in": "r²SCAN", "starting_structure": "a calculated one from the Alexandria database"}, "ground_state": {"method": "r²SCAN", "program": "our DFT code", "energy_above_hull_meV_per_atom": 33, "magnetic_order": "none"}, "notes_on_the_results": {"notes": ["Within 1.5 eV of the Fermi level the density of states, per eV and atom and averaged over about 0.1 eV, is highest (0.36) at +0.85 eV. Within 1.5 eV of the Fermi level it is lowest (0.25) at −0.80 eV.", "The rest of the states lies in shells that aren't named, such as most elements' outer s, or in no orbital, as between the atoms. At the Fermi level it is so large that the named shells are a poor description. Most metals' empty p shells aren't projected on, so their neighbours' counts and shares take in part of that weight.", "The remaining notes are on the crystal's structure and ground state.", "The crystal lies 33 meV per atom above another structure of this formula, one from Alexandria in space group Cmcm."]}, "run_times": {"this_property": ["Our DFT code, r²SCAN single point with density of states (3 atoms, 13×13×13 k-mesh, 25×25×25 k-mesh for the density of states): 21 s on 16 vCPUs (Intel Xeon)."]}}